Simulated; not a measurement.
{"formula": "Cu2Ge2AsP3", "space_group": "C2", "property": "optical response and colour of a metal", "method": {"name": "r²SCAN", "program": "dft", "known_error": "In our tests on 21 metals, its reflectance near 633 nm missed the measured one by 4 percentage points in the median, but by 19 to 28 in copper, TiN and AuAl₂, and in an earlier test by 38 in VN."}, "notes": ["The spectrum is that of independent particles, without local fields or spin–orbit coupling. The free electrons' damping isn't calculated, but taken as 0.1 eV. The transitions between bands are smeared by 0.1 eV, and their lifetimes, which would smooth peaks and dips, are left out.", "A reflectance is a flat surface's at normal incidence, and the colour is that of its mirror reflection in daylight. They and ε are means over polarisations. The film is free-standing and has that mean ε, and the sunlight is AM1.5G. The sphere is far smaller than the wavelength, and a value for a range is a mean over photon energy. The dip is the lowest clear local minimum from 390 to 750 nm, and its place is only rough.", "r²SCAN puts the filled d bands of Cu too high, so any transitions from them begin too low, in a true metal by some tenths of an eV.", "The lowest plasmon is taken as the first energy at which ε₁ rises through zero with an ε₂ under 2, or under 5 if that zero is sharp. The strongest peak of energy loss can lie far higher. Over 8 eV ε₁ often grazes zero, so the plasmon can be many eV wide, and another zero could have counted. Its energy hasn't been tested against measurement."], "values": {"unscreened_plasma_energy_of_free_electrons_eV": 4.16, "least_unscreened_plasma_energy_over_polarisations_eV": 4.1, "polarisation_of_plasmon_and_onset": "none, as they are those of the mean ε", "lowest_plasmon_eV": 18.0, "interband_onset_eV": null, "reflectance_percent": {"450 nm": 32, "550 nm": 24, "633 nm": 18, "650 nm": 23}, "permittivity_at_633_nm": {"ε1": 1.5, "ε2": 3.0}, "dip_in_reflectance": {"wavelength_nm": 610, "reflectance_percent": 16}, "interband_ε2": {"0.5 eV": 36, "0.75 eV": 20, "1 eV": 14, "1.25 eV": 8.7, "1.5 eV": 8.3, "2 eV": 2.6, "3 eV": 8.4, "5 eV": 12}, "colour_CIELAB": {"L*": 55, "a*": -5, "b*": -14, "C*": 14}, "sunlight_absorbed_by_an_opaque_piece_percent": 53, "daylight_through_a_10_nm_film_percent": 64, "width_of_hyperbolic_range_eV": 0.0, "absorption_of_a_small_sphere_in_water_um2_per_um3": {"400 to 700 nm": 13, "700 to 1350 nm": 15}, "mean_interband_ε2_from_800_to_2500_nm": 15}, "structure": {"cell": {"a": 11.903, "b": 5.291, "c": 5.463, "beta": 116.83}, "sites": [["Cu", "4c", 0.1325, 0, 0.8706], ["Ge", "4c", 0.1259, 0.4825, 0.3815], ["As", "2a", 0, 0.763, 0], ["P", "2b", 0, 0.2184, 0.5], ["P", "4c", 0.2497, 0.2359, 0.2406]], "relaxed_in": "r²SCAN", "starting_structure": "a calculated one from the Open Quantum Materials Database"}, "ground_state": {"method": "r²SCAN", "program": "dft", "energy_above_hull_meV_per_atom": 57, "magnetic_order": "none"}, "notes_on_the_results": {"notes": ["The free electrons' plasma energy is 4.16 eV (4.3 nearly perpendicular to the bc plane, 4.1 at 3° from c and 4.1 along b). The mean ε₁ first rises through zero at 1.87 eV, but with an ε₂ of 3.6 that is too damped to count as a plasmon. With such a loss a zero counts only if its width is under a fifth of its energy, and this one's width is 0.40 eV. The lowest zero that is sharp, or has little loss, is the plasmon at 18.00 eV.", "Up to 8 eV, the mean ε₂ of the transitions between bands has a local peak of 13 at 3.8 eV. It is already over 1 at 0.3 eV, the lowest energy that is looked at, so no onset is given. A clear window, in which it stays under 1 just above the plasmon, is looked for only where the plasmon lies under 5 eV.", "At 633 nm, depending on the polarisation, the reflectance runs from 14 to 23%, a contrast of 9 points.", "Between 0.5 and 5 eV, a small sphere of it in water absorbs with its most prominent peak at 1.78 eV, where its cross-section for each volume is 35 μm² per μm³ and ε is −1.7 + 3.6i for the polarisation that absorbs most. The sphere's plasmon needs ε₁ near −3.5 and a small ε₂.", "From 5.09 eV to 5.28 eV, ε₁ is negative for one polarisation and positive for another, and that is the widest of several such stretches. But to count as hyperbolic it has to be larger in size than ε₂ in both, and no such range is 0.05 eV wide. Within that stretch it comes nearest at 5.17 eV, where ε is −1.4 + 12i along c and 1.2 + 11i perpendicular to the bc plane."]}, "run_times": {"this_property": ["r²SCAN single point with independent-particle optics (8 atoms, 384 k-points, 94 bands, k·p interpolation between the k-points): 2.0 min on 4 vCPUs (AMD EPYC)."]}}